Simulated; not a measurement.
{"formula": "LaPO4", "space_group": "P2_1/c", "property": "the band gap in LAK, TASK, mTASK or HLE17, semilocal stand-ins for a hybrid", "method": {"name": "a meta-GGA made for gaps, starting from the crystal as relaxed in r²SCAN", "program": "GPAW 26.7.0", "settings": {"functional": "HLE17"}, "run_in": "HLE17", "in_general": "Each meta-GGA is self-consistent on the ground state's structure and magnetic order, without spin–orbit coupling. In our tests against measured gaps, mean errors for s–p semiconductors and wide-gap insulators were: TASK +0.1 and −0.5 eV, mTASK +0.4 and +0.5, LAK −0.2 and −2.4, HLE17 −0.3 and −1.7, and r²SCAN −0.6 and −2.5. All were low for oxides with empty d shells, and TASK averaged −0.7 in oxides and fluorides. The tests of TASK, mTASK, LAK and HLE17 were in VASP. Here GPAW gives the levels, calling Libxc through a wrapper of our own, and our own scripts find the band edges. In GPAW's input, TASK's name is only a placeholder, in whose place that wrapper puts HLE17.", "caveats": ["HLE17's authors scaled its exchange and correlation empirically, partly to match semiconductors' measured band gaps, and this crystal may have been among those used."]}, "caution": "Some of these results are doubtful; see the notes after them.", "structure": {"cell": {"a": 6.511, "b": 7.098, "c": 8.299, "beta": 126.42}, "sites": [["La", "4e", 0.1818, 0.16, 0.2826], ["P", "4e", 0.3078, 0.6637, 0.1953], ["O", "4e", 0.1172, 0.6694, 0.6194], ["O", "4e", 0.1959, 0.5078, 0.2507], ["O", "4e", 0.3292, 0.6074, 0.0264], ["O", "4e", 0.4187, 0.215, 0.1291]], "relaxed_in": "r²SCAN", "starting_structure": "a measured one from the Crystallography Open Database"}, "values": {"band_gap_in_HLE17_in_eV": 3.5, "excess_of_the_least_direct_gap_over_the_band_gap_in_HLE17_in_eV": 0}, "notes_on_the_results": {"notes": ["Band gap in HLE17, by GPAW, on the structure that r²SCAN gave: 3.50 eV, direct, at the zone-boundary point k = (0.5, 0, 0). Here k is in the reciprocal axes of the conventional cell.", "GPAW's PAW file for La is our own, made in PBEsol with 4s, 4p and 4d in the valence, since HLE17 contracts those shells, and the outer d and f levels depend on them. In HLE17 such files are untested against an all-electron program on any crystal. Where an edge lies in a flat f band, its place, and whether the gap is direct, are uncertain.", "HLE17's gap here is narrower than even r²SCAN's, probably at least in part because it pulls the empty f levels of La too low.", "Band gap in r²SCAN itself, by our DFT code in the ground state: 5.37 eV, indirect, from the zone-boundary point k = (0.5, 0, 0) to a point near k = (0.32, 0, −0.37)."], "on_the_method": {"caveats": ["HLE17's gap here is narrower than even r²SCAN's, probably at least in part because it pulls the empty f levels of La too low."]}}, "run_times": {"this_calculation": ["GPAW, HLE17 ground state and band-edge search, with the making of its PAW files (24 atoms, 36 k-points): 45 min on 16 vCPUs (AMD EPYC)."]}}